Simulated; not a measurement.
{"formula": "SbOF", "space_group": "Pnma", "property": "point defect", "of": {"defect": "interstitial Sb"}, "method": {"name": "r²SCAN+rVV10 supercell at one k-point, searched from several starting structures in PBEsol, corrected for its size, and set against HSE06's band edges", "program": "VASP 6.6.1, with our DFT code for the band edges and the permittivity, and pydefect 0.10.1 for the correction", "known_error": "This sort of defect wasn't checked systematically, but donors' levels deeper than 0.1 eV were 0.4 eV from measured ones on average, and anion vacancies' 0.6 eV; formation energies were 0.5 eV off for Schottky and Frenkel pairs, nearly all in halides, and a like calculation of neutral oxygen vacancies was 0.8 eV off."}, "notes": ["Charges from +5 to −3 were calculated, in a supercell of 48 atoms whose images lie 9.8 Å apart. There, at one mean-value k-point, away from Γ, VASP relaxed 29 defect structures with PBEsol, and then, with r²SCAN+rVV10, the best at each charge that the defect held. A relaxation stops, often at its first step in the second functional, once it is predicted to gain under 4 meV more in the first or 8 meV in the second, and that gain is counted. One that runs out of steps may have up to 50 meV left. The size correction (after Kumagai and Oba) uses a static permittivity of 7 to 44 by axis.", "Each charge's spin was chosen in PBEsol, at a k-point that splits degenerate levels, so a higher one may be the true one. Only its likeliest places were calculated, so a lower one may have been missed. Only the nearest neighbours are listed, so longer bonds may be left out.", "The remaining notes are on the crystal's structure and ground state.", "The gap in r²SCAN+rVV10 is typically 20 to 30% too narrow, by our tests."], "caution": "Some of these results are doubtful; see the notes after them.", "values": {"stable_charges": null, "transition_levels": null, "formation_energy_with_fermi_level_at_valence_band_top_eV": null, "formation_energy_with_fermi_level_in_mid_gap_eV": null}, "structure": {"cell": {"a": 8.861, "b": 4.074, "c": 5.36}, "sites": [["Sb", "4c", 0.0718, 0.25, 0.2188], ["O", "4c", 0.4426, 0.25, 0.5891], ["F", "4c", 0.2666, 0.25, 0.0428]], "relaxed_in": "r²SCAN+rVV10", "starting_structure": "a measured one from the Crystallography Open Database"}, "ground_state": {"method": "r²SCAN+rVV10", "program": "our DFT code", "energy_above_hull_meV_per_atom": 0, "magnetic_order": "none"}, "notes_on_the_results": {"notes": ["The band edges are HSE06's, by our DFT code, 4.2 eV apart. Aligned by the mean electrostatic potential, HSE06's valence-band top lies 0.38 eV below r²SCAN+rVV10's, and its conduction-band bottom 0.31 eV above r²SCAN+rVV10's, whose gap is 3.50 eV with the supercell's settings. These values leave out spin–orbit coupling, which narrows the ground state's gap by 0.03 eV. Unless it is said below, a deep level stays put while those edges move, so its depth changes by that edge's shift.", "The defect's levels aren't settled, since at a charge of +5, −2 and −3 the whole cell rearranged. Started from the same rearrangement, the perfect supercell gains nothing that matters in PBEsol, so the rearrangement is the defect's own, and reaches too far for this cell.", "The study goes on without counting those runs of the defect, so none of the numbers below is settled. That leaves no calculated state at a charge of +5, −2 and −3, though one there may be stable. It may lie far lower, so any formation energy below may be far too high, and any charge beyond those that were calculated is a guess. As the Fermi level rises through the gap, the defect's charge goes from +3 to +1, then −1. (+3/+1) lies 1.30 eV above the valence-band top and 2.88 eV below the conduction-band bottom. It takes more than one electron at once (negative U), and there the charge +2 lies 0.18 eV higher with its electron self-trapped (and its self-interaction taken out). (+1/−1) lies 2.51 eV above the valence-band top and 1.67 eV below the conduction-band bottom. It takes more than one electron at once (negative U), and there the charge 0 lies 0.39 eV higher.", "At a charge of +3, it has 1 O at 1.99 Å and 4 F at 2.02 to 2.37 Å, and one F atom has moved 1.0 Å towards it. At a charge of +1, it has 2 O at 2.00 Å, and one Sb atom has moved 1.5 Å away from it. At a charge of −1, it has 1 F at 2.04 Å, and one F atom has moved 1.3 Å away from it.", "Formation energy, not settled: 3.01 eV with the Fermi level in mid-gap (−1.68 eV at the valence-band top and 1.76 eV at the conduction-band bottom), under the conditions of growth that favour the defect most, with a chemical potential, counted from the element at 0 K, of 0.00 eV for Sb, in equilibrium with elemental Sb. Under the conditions that favour it least, it costs 0.62 eV more. Where the energy is below zero, the defect would form until it had moved the Fermi level.", "At a charge of −1 the defect can capture a hole from the valence-band top, which frees 2.12 eV. Its luminescence isn't settled, since its levels aren't, so these numbers are only for information. The atoms then move, by 5.8 amu^½ Å in mass-weighted distance, and give 0.74 eV to phonons, so the emission peaks at 1.38 eV. Of that relaxation, 0.34 eV is the correction for the cell's size, mostly for the ions' polarisation beyond it. The motion and its forces are only those within the cell. By the forces that set off that motion, the phonons' mean energy is 37 meV, and so the Huang–Rhys factor is 20. That makes the band 0.39 eV wide at half its height in the cold, and 0.50 eV at 300 K. The two states' parabolas cross 0.64 eV up, which is the classical barrier to capture without light. Any error in HSE06's gap passes into these energies. This capture is at the level (0/−1), 2.12 eV above the valence-band top and 2.06 eV below the conduction-band bottom. That isn't among the levels above, since the state at a charge of 0 misses being stable by 0.39 eV where it comes nearest. In that state, with one unpaired electron and 60% of the atoms' spin on one Sb, it has 1 F at 2.02 Å, and one F atom has moved 1.4 Å away from it.", "At a charge of +5, +2, +1, 0, −2 and −3 at least one starting structure didn't settle, or rearranged the whole cell, and is left out.", "These further numbers aren't settled. States at a charge of +5, −2 and −3 aren't counted, since the whole cell rearranged. If they are counted, then by r²SCAN+rVV10's own states, at +5, +4, +3, +2, +1, 0, −1, −2 and −3, without the trapped one, (+5/+3) lies 0.37 eV above the valence-band top, (−1/−3) lies 1.60 eV below the conduction-band bottom and the uncounted state at a charge of −2 misses being stable by 0.31 eV."]}, "run_times": {"this_property": ["Our DFT code, r²SCAN single point, 2 runs (12 atoms): 7 s (48 k-points) and 9 s (180 k-points) on 4 vCPUs (AMD EPYC).", "Our DFT code, r²SCAN single point with band energies, 4 runs (12 atoms): from 9 s (48 k-points, bands at 6 k-points) to 19 s (48 k-points, bands at 84 k-points) on 4 vCPUs (AMD EPYC), summing to 52 s.", "Our DFT code, HSE06 single point with band energies (12 atoms, 32 k-points, bands at 3 k-points): 36 s on 16 vCPUs (AMD EPYC).", "Our DFT code, r²SCAN DFPT Γ-point phonons, permittivity and Born charges with their ground state (12 atoms, 48 k-points, further k-points of its own for the field's response): 24 s on 16 vCPUs (AMD EPYC).", "pydefect, finite-size charge corrections, 45 runs: 2 to 5 s each on 4 vCPUs, summing to 1.8 min.", "Its runs, timed or not, include those on the perfect crystal, and any on an element, but not those behind its hull of competing phases."]}}